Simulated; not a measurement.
{"formula": "Na2S", "space_group": "Fm-3m", "property": "elastic stiffness", "method": {"name": "r²SCAN, from the stresses under strains of about 1% with the atoms relaxed, at 0 K", "program": "dft", "known_error": "In our tests of r²SCAN on semiconductors and insulators without moments, the bulk modulus was typically 6% from the measured one (167 crystals), and the shear modulus 4%, mostly too high (57)."}, "notes": ["The constants are the independent ones, in Voigt's notation.", "The first three moduli are a polycrystal's, as Hill's means of Reuss's and Voigt's bounds, and they give the sound speeds and the Debye temperature. The hydrostatic bulk modulus is a single crystal's, in the limit of zero pressure. The minimum conductivity is Cahill's estimate of what vibrations alone would carry in the same solid fully disordered, at high temperature, and isn't the crystal's.", "An elastically stable crystal can still have unstable vibrations.", "The remaining notes are on the crystal's structure and ground state.", "The gap in r²SCAN is typically 20 to 30% too narrow, by our tests."], "caution": "The crystal's structure or ground state is in some doubt; see the notes after the results.", "values": {"bulk_modulus_GPa": 30.9, "shear_modulus_GPa": 19.7, "young_modulus_GPa": 48.8, "poisson_ratio": 0.24, "elastically_stable": true, "elastic_constants_GPa": {"C11": 58.0, "C12": 17.3, "C44": 19.3}, "density_g_per_cm3": 1.88, "hydrostatic_bulk_modulus_GPa": 30.9, "bulk_modulus_bounds_GPa": [30.9, 30.9], "shear_modulus_bounds_GPa": [19.7, 19.7], "universal_anisotropy_index": 0.0, "bulk_over_shear_modulus": 1.56, "young_moduli_along_x_y_z_GPa": [50.1, 50.1, 50.1], "linear_compressibilities_along_x_y_z_per_TPa": [10.8, 10.8, 10.8], "longitudinal_sound_speed_km_per_s": 5.52, "transverse_sound_speed_km_per_s": 3.24, "mean_sound_speed_km_per_s": 3.59, "debye_temperature_K": 376, "minimum_lattice_thermal_conductivity_W_per_m_K": 0.83}, "measured": ["Measured: C11 81.4 GPa (antifluorite).", "Measured: C12 33.4 GPa (antifluorite).", "Measured: C44 21.3 GPa (antifluorite).", "Measured: bulk modulus 49.4 GPa (antifluorite).", "Measured: bulk modulus 49.4 GPa (antifluorite, isothermal, literature value used as model input).", "Measured: density 1.856 g/cm³ (cubic, 287 K).", "Measured: density 1.86 g/cm³ (298 K)."], "structure": {"cell": {"a": 6.509}, "sites": [["Na", "8c", 0.25, 0.25, 0.25], ["S", "4a", 0, 0, 0]], "relaxed_in": "r²SCAN", "starting_structure": "a measured one from the Crystallography Open Database"}, "ground_state": {"method": "r²SCAN", "program": "dft", "energy_above_hull_meV_per_atom": 0, "magnetic_order": "none"}, "notes_on_the_results": {"notes": ["The remaining notes are on the crystal's structure and ground state.", "Learned potentials relaxed some other structures of this formula and put them higher, and DFT didn't calculate them, so one may still be lower."]}, "run_times": {"this_property": ["r²SCAN relaxation in a fixed cell for the elastic constants, 2 runs (3 atoms, 7×7×7 k-mesh, 3 steps): 6 to 7 s each on 4 vCPUs (AMD EPYC)."]}}